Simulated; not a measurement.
{"formula": "Ca2LaSnN", "space_group": "P4/mmm", "property": "electric field gradients and quadrupole couplings", "method": {"name": "r²SCAN", "program": "dft", "known_error": "In our tests on 74 crystals, 83 quadrupole couplings of various elements lay typically 10% from the measured ones, and within 25% four times in five, though small ones can be far off."}, "notes": ["The gradients are for atoms at rest. Vzz is the tensor's principal value of largest size. A coupling is the size of eQVzz/h, for the isotope's tabulated quadrupole moment Q (Stone, IAEA, INDC(NDS)-0833, 2021).", "Spin–orbit coupling is left out, which can move the gradients at and beside Sn. In our tests it moved some heavy elements' by next to nothing, and Bi's in Bi₂Se₃ by over half."], "caution": "Some of these results are doubtful; see the notes after them.", "structure": {"cell": {"a": 4.922, "c": 5.059}, "sites": [["Ca", "2e", 0, 0.5, 0.5], ["La", "1a", 0, 0, 0], ["Sn", "1c", 0.5, 0.5, 0], ["N", "1b", 0, 0, 0.5]], "relaxed_in": "r²SCAN", "starting_structure": "a calculated one from the Open Quantum Materials Database"}, "values": {"sites": {"Ca": {"Vzz_1e21_V_per_m2": -7.08, "asymmetry": 0.01, "isotope": "43Ca", "quadrupole_coupling_size_MHz": 6.99, "highest_NQR_line_MHz": 1.5}, "La": {"Vzz_1e21_V_per_m2": -27.6, "asymmetry": 0.0, "isotope": "139La", "quadrupole_coupling_size_MHz": 137, "highest_NQR_line_MHz": 29.4}, "Sn": {"Vzz_1e21_V_per_m2": 1.16, "asymmetry": 0.0}, "N": {"Vzz_1e21_V_per_m2": -2.44, "asymmetry": 0.0, "Vzz_axis": "along c (towards a neighbouring La)", "isotope": "14N", "quadrupole_coupling_size_MHz": 1.21, "highest_NQR_line_MHz": 0.906}}}, "ground_state": {"method": "r²SCAN", "program": "dft", "energy_above_hull_meV_per_atom": 0, "magnetic_order": "none"}, "notes_on_the_results": {"notes": ["By Löwdin's projections, N's p orbital along the axis of Vzz holds 1.45 electrons, and the two across it 1.41 each on average. These counts move charge from anions to cations, so they compare only between sites with like neighbours, and to about 0.03 electron. In our tests an imbalance of under 0.2 electron followed the gradient poorly.", "At Ca, La and Sn, a coarser mesh of k-points may change the gradient by up to a quarter, or by 0.04 × 10²¹ V/m² where it is small.", "The remaining notes are on the crystal's structure and ground state.", "The ground state's bands, in r²SCAN, touch or overlap only slightly, and that functional can close a real gap."]}, "run_times": {"this_property": ["r²SCAN single point with electric field gradients, 2 runs (5 atoms): 10 s (1,458 k-points) and 17 s (3,168 k-points) on 4 vCPUs (AMD EPYC).", "r²SCAN single point (5 atoms, 686 k-points): 11 s on 4 vCPUs (AMD EPYC).", "Together these used 2.5 vCPU-minutes."]}}